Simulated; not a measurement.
{"formula": "Mg7(HAsO4)4(AsO4)2", "space_group": "P-1", "property": "Bader charges", "method": {"name": "r²SCAN, with Bader's analysis of the density", "program": "our DFT code", "known_error": "In our tests on over 100 crystals, our DFT code's and VASP's mean charges of an element differed by 0.01 e in the median, and by about 0.3 e at most, in perchlorates, where our DFT code's match a calculation with all the electrons."}, "notes": ["Sites are numbered by element in the order of the structure's list, and are given only where an element's atoms differ by 0.05 e or more.", "A Bader charge is not an oxidation state: in a salt it's usually smaller, and in an alloy it also counts how the atoms share the space.", "Our own script averages the atoms' charges, and gives any maximum of the density on a bond between two like atoms of a non-metal or metalloid to those atoms.", "The remaining notes are on the crystal's structure and ground state.", "The gap in r²SCAN is typically 20 to 30% too narrow, by our tests."], "values": {"mean_charges_e": {"Mg": 1.78, "H": 0.65, "As": 2.87, "O": -1.35}, "charges_of_unlike_sites_e": {"O1": -1.36, "O2": -1.37, "O3": -1.33, "O4": -1.38, "O5": -1.32, "O6": -1.35, "O7": -1.34, "O8": -1.3, "O9": -1.37, "O10": -1.37, "O11": -1.34, "O12": -1.3}, "mean_basin_volumes_Å3": {"Mg": 4.9, "H": 1.2, "As": 7.4, "O": 15.4}}, "structure": {"cell": {"a": 6.654, "b": 8.034, "c": 9.745, "alpha": 104.77, "beta": 107.96, "gamma": 101.11}, "sites": [["Mg", "1a", 0, 0, 0], ["Mg", "2i", 0.0557, 0.7096, 0.5146], ["Mg", "2i", 0.2758, 0.8059, 0.2865], ["Mg", "2i", 0.3822, 0.4598, 0.1104], ["H", "2i", 0.174, 0.8759, 0.8033], ["H", "2i", 0.3592, 0.4148, 0.5677], ["As", "2i", 0.0912, 0.5803, 0.8292], ["As", "2i", 0.2292, 0.1544, 0.7802], ["As", "2i", 0.4076, 0.2318, 0.3709], ["O", "2i", 0.0075, 0.185, 0.6604], ["O", "2i", 0.0595, 0.5431, 0.6448], ["O", "2i", 0.1161, 0.8001, 0.9082], ["O", "2i", 0.1323, 0.5465, 0.1591], ["O", "2i", 0.1975, 0.9247, 0.7176], ["O", "2i", 0.2202, 0.192, 0.9566], ["O", "2i", 0.2516, 0.0352, 0.233], ["O", "2i", 0.2586, 0.2988, 0.4833], ["O", "2i", 0.3193, 0.5286, 0.916], ["O", "2i", 0.3689, 0.7889, 0.5027], ["O", "2i", 0.4673, 0.2517, 0.77], ["O", "2i", 0.4723, 0.3976, 0.305]], "relaxed_in": "r²SCAN", "starting_structure": "a measured one from the Crystallography Open Database"}, "ground_state": {"method": "r²SCAN", "program": "our DFT code", "energy_above_hull_meV_per_atom": 0, "magnetic_order": "none"}, "run_times": {"this_property": ["Our DFT code, r²SCAN single point with Bader charges (41 atoms, 96 k-points): 30 s on 16 vCPUs (AMD EPYC)."]}}